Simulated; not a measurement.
{"formula": "CaZn2Si2O7·H2O", "space_group": "Aea2", "property": "vacancy", "of": {"defect": "Zn vacancy", "charge": 0}, "method": {"name": "r²SCAN supercell, relaxed in a fixed cell", "program": "dft", "known_error": "In 25 pure metals the vacancy's energy was 0.3 eV from the measured one on average and up to 1.1 eV off, and five vacancies other than O's in compounds with a gap were 0.2 to 1.1 eV too low; no alloy or metallic compound was checked, and of magnetic compounds only two oxides, whose O vacancies were 0.3 and 0.9 eV too high."}, "notes": ["It is in a supercell of 120 atoms that repeats every 10.6 Å.", "In the compound the chemical potential of Zn is at most its element's, and wherever it is lower, the vacancy costs less by as much.", "Only the neutral defect was calculated, though in a crystal with a gap a charged one may cost less.", "The remaining notes are on the crystal's structure and ground state.", "The gap in r²SCAN is typically 20 to 30% too narrow, by our tests."], "caution": "Some of these results are doubtful; see the notes after them.", "structure": {"cell": {"a": 12.492, "b": 6.292, "c": 8.537}, "sites": [["Ca", "4a", 0, 0, 0], ["Zn", "8b", 0.2472, 0.2421, 0.3824], ["H", "8b", 0.0469, 0.421, 0.8392], ["Si", "8b", 0.1183, 0.0038, 0.6227], ["O", "4a", 0, 0, 0.2684], ["O", "4a", 0, 0, 0.7133], ["O", "8b", 0.122, 0.3014, 0.0042], ["O", "8b", 0.128, 0.2243, 0.5272], ["O", "8b", 0.2069, 0.4936, 0.2628]], "relaxed_in": "r²SCAN", "starting_structure": "a measured one from the Crystallography Open Database"}, "values": {"formation_energy_with_its_atom_put_in_its_element_eV": 7.06, "element_as": "hcp Zn (space group P6_3/mmc)", "change_of_net_moment_muB": 0.0}, "ground_state": {"method": "r²SCAN", "program": "dft", "energy_above_hull_meV_per_atom": 2, "magnetic_order": "none"}, "notes_on_the_results": {"notes": ["With no atom moved, it would take 8.07 eV in a run without spin, and perhaps far less with spin.", "Relaxing moves the nearest atoms: 4 O by between 0.38 Å inwards and 0.10 Å outwards. That counts only the distance from the site, and the whole move is up to 1.06 Å. The distances that shorten by 0.4 Å or more, to under 3.6 Å, are 1 O–O from 3.17 to 1.49 Å, 1 Ca–O from 3.28 to 2.74 Å, 1 O–Si from 3.88 to 2.65 Å, 1 O–Si from 3.71 to 2.68 Å, 2 O–Zn from 3.59 to 3.14 Å, 1 H–Zn from 3.24 to 2.69 Å and 23 more, which may include new bonds. Further out, 2 H and 1 O move by 0.8 to 1.4 Å.", "The crystal's gap in r²SCAN is 4.28 eV, and the vacancy leaves 2.0 empty states in it, about 3.9 eV above the valence band. Its filled levels lie up to about 0.3 eV above the valence band.", "A learned potential (PET-OMat) gave DFT its first guess, and found no other low minimum by pushing the atoms around this vacancy. Four further starting structures for DFT had a new bond between two of the vacancy's anions. One of those gave the lowest form. Also relaxed: the same site from its first guess, 0.28 eV higher (its largest move is H's 1.05 Å); the same site from a starting structure with bonded anions, 1.33 eV higher (its largest move is O's 1.98 Å, its shortest new contact is O–O at 1.47 Å and its highest filled level lies about 0.5 eV above the valence band)."]}, "run_times": {"this_property": ["The learned potential PET-OMat, relaxations of a supercell with a vacancy (119 atoms, 1 defect position): 7.3 min on 16 vCPUs (AMD EPYC).", "r²SCAN relaxation in a fixed cell, 11 runs (8 k-points): from 49 s (119 atoms, 6 steps) to 3.2 min (119 atoms, spin-polarised, 8 steps) on 16 vCPUs, summing to 20 min.", "r²SCAN single point, 23 runs (119 atoms): from 33 s (8 k-points) to 2.4 min (8 k-points, spin-polarised) on 16 vCPUs, summing to 27 min.", "r²SCAN single point, 2 runs (30 atoms): 11 s (32 k-points) and 26 s (64 k-points) on 4 vCPUs (AMD EPYC).", "Together these used 15 vCPU-hours.", "Its runs, timed or not, include those on the perfect crystal, but not any shared ones behind its element's energy."]}}